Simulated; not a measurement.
{"formula": "InVO4", "space_group": "Cmcm", "property": "relaxed structure and ground state", "method": {"name": "LAK", "program": "VASP 6.6.1", "in_general": "The crystal is relaxed with density functional theory in VASP, a plane-wave PAW code, using LAK, a meta-GGA functional, with spin. DFT starts from a learned potential's guess (PET-MAD or PET-OMat) where that lies near the starting structure, and from the starting structure too where the guess goes far. A few collinear magnetic orders are tried wherever a moment survives, and the relaxation keeps the starting symmetry unless such an order lowers it. All this is at 0 K, for perfectly ordered crystals, without zero-point energy, spin–orbit coupling, a Hubbard U or long-range dispersion forces. VASP gives the energies, forces and stresses, and our own optimiser moves the atoms and the cell, with the stress corrected for the finite cutoff."}, "structure": {"cell": {"a": 5.776, "b": 8.566, "c": 6.701}, "sites": [["In", "4a", 0, 0, 0], ["V", "4c", 0, 0.3604, 0.25], ["O", "8f", 0, 0.2487, 0.0466], ["O", "8g", 0.2429, 0.9754, 0.25]], "relaxed_in": "LAK", "starting_structure": "a measured one from the Crystallography Open Database", "before_relaxation": {"space_group": "Cmcm", "cell": {"a": 5.765, "b": 8.542, "c": 6.592}, "sites": [["In", "4a", 0, 0, 0], ["V", "4c", 0, 0.3626, 0.25], ["O", "8f", 0, 0.2503, 0.0434], ["O", "8g", 0.2407, 0.9787, 0.25]]}}, "values": {"volume_Å3_per_atom": 13.81, "density_g_per_cm3": 4.6, "formation_energy_eV_per_atom": -2.377, "band_gap_eV": 3.69, "least_direct_gap_eV": 3.69, "magnetic_order": "none"}, "measured": ["Measured at an unlisted temperature: a = 5.765 Å, b = 8.542 Å and c = 6.592 Å (Touboul and Tolédano, Acta Crystallographica B 36, 240, 1980; COD 2106117). The relaxed volume is 2.1% larger. In the measured cell, the relaxed fractional coordinates put every atom within 0.04 Å of its measured place."], "notes_on_the_results": {"notes": ["Relaxed InVO₄: space group Cmcm, 12 atoms in the primitive cell, 13.81 Å³ per atom, 4.60 g/cm³", "Neighbours: In has 6 O (2 at 2.15 and 4 at 2.20 Å) [InO₆ octahedron, angles 79 to 101°]. V has 4 O (2 at 1.67 and 2 at 1.78 Å) [VO₄ tetrahedron]. O1 has 1 V at 1.67 Å and 1 In at 2.15 Å (V–O–In 133°). O2 has 1 V at 1.78 Å and 2 In at 2.20 Å. The shortest In–In distance is 3.35 Å and In–V 3.51 Å.", "Formation energy: −2.377 eV per atom, from tetragonal In (space group I4/mmm), bcc V (space group Im-3m, antiferromagnetic in LAK, unlike the real metal) and O₂ molecules.", "Magnetism: no moments survive from a start with parallel spins.", "Band gap (LAK): 3.69 eV, direct, at the zone-boundary point k = (0, 1, 0). Here k is in the reciprocal axes of the conventional cell."]}, "run_times": {"this_calculation": ["VASP, LAK single point, 2 runs (12 atoms): 3.8 min (32 k-points, spin-polarised, light settings) and 6.5 min (144 k-points) on 4 vCPUs (AMD EPYC).", "The learned potential PET-OMat, finite-difference Hessian to precondition DFT's relaxation (12 atoms): 10 s on 4 vCPUs (Intel Xeon).", "VASP, LAK relaxation (12 atoms, 32 k-points, 4 steps): 11 min on 4 vCPUs (AMD EPYC).", "VASP, LAK single point with band energies (12 atoms, 60 k-points, bands at 89 k-points): 14 min on 4 vCPUs (AMD EPYC).", "Together these used 2.4 vCPU-hours."]}}